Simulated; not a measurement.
{"formula": "Ti5MnRh4", "space_group": "P4/mmm", "property": "magnetic moments under pressure", "method": {"name": "r²SCAN, from cells of slightly less and more volume with the shape and atoms relaxed, at 0 K", "program": "dft", "known_error": "In our tests of r²SCAN on three strongly magnetic metals, the net moment's fall with pressure was within 12% of the measured one in two of them, but three times too small in YFe₂, and in 29 crystals whose d ln m/d ln V was 1 or more, another meta-GGA found no magnetic order in half, and typically differed by a factor of two in the rest."}, "notes": ["The remaining notes are on the crystal's structure and ground state.", "r²SCAN can give a metal moments that are too large, or that the real one lacks, and can choose the wrong order."], "caution": "The crystal's structure or ground state is in some doubt; see the notes after the results.", "structure": {"cell": {"a": 2.983, "c": 16.179}, "sites": [["Ti", "1a", 0, 0, 0], ["Ti", "2g", 0, 0, 0.2087], ["Ti", "2g", 0, 0, 0.4119], ["Mn", "1d", 0.5, 0.5, 0.5], ["Rh", "2h", 0.5, 0.5, 0.1128], ["Rh", "2h", 0.5, 0.5, 0.3092]], "relaxed_in": "r²SCAN", "starting_structure": "a calculated one from the Alexandria database"}, "values": {"log_moment_slope_with_log_volume": 5.73, "hydrostatic_bulk_modulus_GPa": 194}, "ground_state": {"method": "r²SCAN", "program": "dft", "energy_above_hull_meV_per_atom": 19, "magnetic_order": "antiferromagnetic", "kind_of_order_is_decided_in_this_method": false}, "notes_on_the_results": {"notes": ["With 2% less and more volume (steps of 0.02 in ln V), and the shape and atoms relaxed, in the same magnetic order, the pressure changes by +4.08 and −3.67 GPa, which is a bulk modulus of 194 GPa. Each 1% of volume changes a by 0.35% and c by 0.30%.", "The integral of the spin density's size, which is 0.08 μB per atom, changes by −9.83% when squeezed and by +13.08% when stretched, so d ln m/d ln V is 5.73.", "The remaining notes are on the crystal's structure and ground state.", "The magnetic order is undecided, since the lowest states are too close to rank with confidence."]}, "run_times": {"this_property": ["r²SCAN relaxation in a fixed cell, 5 runs (20 atoms, 288 k-points, spin-polarised): from 45 s (2 steps) to 2.6 min (5 steps) on 16 vCPUs (AMD EPYC), summing to 8.1 min."]}}